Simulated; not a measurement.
{"formula": "Ba4Pt3Cu", "space_group": "Pmm2", "property": "electric field gradients and quadrupole couplings", "method": {"name": "r²SCAN", "program": "dft", "known_error": "These runs use's own PAW data, which differ from the ground state's."}, "notes": ["The gradients are for atoms at rest. Vzz is the tensor's principal value of largest size. A coupling is the size of eQVzz/h, for the isotope's tabulated quadrupole moment Q (Stone, IAEA, INDC(NDS)-0833, 2021). A site's number counts its element's sites in the structure's order.", "Spin–orbit coupling is left out, which can move the gradients at and beside Pt. In our tests it moved some heavy elements' by next to nothing, and Bi's in Bi₂Se₃ by over half."], "caution": "Some of these results are doubtful; see the notes after them.", "values": {"sites": {"Ba1": {"Vzz_1e21_V_per_m2": 5.13, "asymmetry": 0.74, "isotope": "137Ba", "quadrupole_coupling_size_MHz": 29.3, "highest_NQR_line_MHz": 15.9}, "Ba2": {"Vzz_1e21_V_per_m2": 2.37, "asymmetry": 0.63, "isotope": "137Ba", "quadrupole_coupling_size_MHz": 13.5, "highest_NQR_line_MHz": 7.19}, "Ba3": {"Vzz_1e21_V_per_m2": -6.63, "asymmetry": 0.52, "isotope": "137Ba", "quadrupole_coupling_size_MHz": 37.8, "highest_NQR_line_MHz": 19.8}, "Ba4": {"Vzz_1e21_V_per_m2": 7.96, "asymmetry": 0.97, "isotope": "137Ba", "quadrupole_coupling_size_MHz": 45.4, "highest_NQR_line_MHz": 26.0}, "Pt1": {"Vzz_1e21_V_per_m2": 17.4, "asymmetry": 0.22, "Vzz_axis": "along a"}, "Pt2": {"Vzz_1e21_V_per_m2": 18.4, "asymmetry": 0.5, "Vzz_axis": "along a"}, "Pt3": {"Vzz_1e21_V_per_m2": 18.5, "asymmetry": 0.99}, "Cu": {"Vzz_1e21_V_per_m2": -5.25, "asymmetry": 0.95, "isotope": "63Cu", "quadrupole_coupling_size_MHz": 27.9, "highest_NQR_line_MHz": 15.9}}}, "structure": {"cell": {"a": 4.433, "b": 4.637, "c": 11.757}, "sites": [["Ba", "1a", 0, 0, 0], ["Ba", "1b", 0, 0.5, 0.2874], ["Ba", "1c", 0.5, 0, 0.503], ["Ba", "1d", 0.5, 0.5, 0.7696], ["Pt", "1a", 0, 0, 0.7187], ["Pt", "1b", 0, 0.5, 0.5619], ["Pt", "1c", 0.5, 0, 0.1959], ["Cu", "1d", 0.5, 0.5, 0.0935]], "relaxed_in": "r²SCAN", "starting_structure": "a guess, made by putting other elements into a known structure and scaling its cell"}, "ground_state": {"method": "r²SCAN", "program": "dft", "energy_above_hull_meV_per_atom": 45, "magnetic_order": "none"}, "notes_on_the_results": {"notes": ["By Löwdin's projections in the DFT code, Pt1's d orbitals hold 9.21 electrons, and dxy + dx²−y² − (dxz + dyz)/2 − dz² is −0.02, with z along the axis of Vzz; Pt2's d orbitals hold 9.20 electrons, and dxy + dx²−y² − (dxz + dyz)/2 − dz² is −0.01, with z along the axis of Vzz; Pt3's d orbitals hold 9.24 electrons, and dxy + dx²−y² − (dxz + dyz)/2 − dz² is −0.02, with z along the axis of Vzz. These counts move charge from anions to cations, so they compare only between sites with like neighbours, and to about 0.03 electron. A positive imbalance makes Vzz more positive, but uneven p orbitals, which aren't counted, often outweigh it.", "The gradient at Pt1, Pt2 and Pt3 is what is left of large parts that cancel.", "At Ba1, Ba2, Ba3, Ba4 and Cu, a coarser mesh of k-points may change the gradient by up to a quarter, or by 0.04 × 10²¹ V/m² where it is small.", "We haven't compared a gradient at Pt1, Pt2 and Pt3 with measurement, so the known error doesn't cover it.", "Where the asymmetry is near 1, Vzz's sign and axis say little."]}, "run_times": {"this_property": ["r²SCAN single point with electric field gradients (8 atoms, 1,560 k-points): 5.3 min on 4 vCPUs (Intel Xeon).", "r²SCAN single point with electric field gradients on a coarser k-mesh as a check (8 atoms, 792 k-points): 82 s on 4 vCPUs (Intel Xeon).", "r²SCAN single point (8 atoms, 384 k-points): 58 s on 4 vCPUs (AMD EPYC).", "Together these used 31 vCPU-minutes."]}}